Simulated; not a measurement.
{"formula": "C29H33BNO2P", "space_group": "P1", "property": "band gap", "method": {"name": "HSE06, without phonons or spin–orbit coupling, but for the values that name the coupling", "program": "dft", "known_error": "In our tests on crystals of molecules or rare-gas atoms, HSE06's gap was 2 to 4.6 eV narrower than our G₀W₀'s and 3.8 narrower than one measured band gap, though 0.3 above one edge of absorption."}, "notes": ["Coordinates of k are in the reciprocal axes of the conventional cell."], "values": {"band_gap_eV": 4.38, "gap_type": "indirect", "valence_top_at": "zone-boundary point k = (0, 0.5, −0.5)", "conduction_bottom_at": "zone-boundary point k = (0.5, 0, 0)", "least_direct_gap_eV": 4.43, "least_direct_gap_at": "zone-boundary point k = (0.5, 0, 0)", "band_gap_with_spin_orbit_eV": 4.38}, "structure": {"cell": {"a": 7.594, "b": 9.191, "c": 10.246, "alpha": 95.06, "beta": 108.44, "gamma": 110.58}, "sites": [["C", "1a", 0, 0, 0], ["C", "1a", -0.0159, 0.3808, 0.9256], ["C", "1a", 0.0137, -0.0003, 0.6391], ["C", "1a", 0.0303, 0.3827, 0.3045], ["C", "1a", 0.0581, 0.995, 0.1422], ["C", "1a", 0.0525, 0.1588, 0.6849], ["C", "1a", 0.1266, 0.3114, 0.4], ["C", "1a", 0.1339, 0.5412, 0.3042], ["C", "1a", 0.1607, 0.9419, 0.6972], ["C", "1a", 0.2, 0.7233, 0.9911], ["C", "1a", 0.2135, 0.4528, 0.9689], ["C", "1a", 0.2377, 0.2615, 0.7885], ["C", "1a", 0.2799, 0.4329, 0.8429], ["C", "1a", 0.3243, 0.3975, 0.4963], ["C", "1a", 0.3318, 0.6288, 0.3977], ["C", "1a", 0.3471, 0.0441, 0.7997], ["C", "1a", 0.3855, 0.2031, 0.8449], ["C", "1a", 0.4267, 0.5564, 0.4957], ["C", "1a", 0.4382, 0.7984, 0.3976], ["C", "1a", 0.4461, 0.9148, 0.4988], ["C", "1a", 0.5289, 0.0755, 0.4988], ["C", "1a", 0.5251, 0.8458, 0.2978], ["C", "1a", 0.6068, 0.1228, 0.3963], ["C", "1a", 0.6068, 0.0084, 0.2982], ["C", "1a", 0.6573, 0.8236, 0.9599], ["C", "1a", 0.7142, 0.8187, 0.1024], ["C", "1a", 0.7261, 0.5755, 0.6752], ["C", "1a", 0.8002, 0.9136, 0.9088], ["C", "1a", 0.9166, 0.9036, 0.1929], ["H", "1a", 0.0485, 0.1884, 0.4023], ["H", "1a", 0.0588, 0.5992, 0.2319], ["H", "1a", 0.0567, 0.6904, 0.0077], ["H", "1a", 0.1109, 0.07, 0.96], ["H", "1a", 0.1302, 0.8177, 0.6615], ["H", "1a", 0.1704, 0.7173, 0.8791], ["H", "1a", 0.2106, 0.4773, 0.6542], ["H", "1a", 0.214, 0.062, 0.2136], ["H", "1a", 0.2777, 0.3898, 0.0433], ["H", "1a", 0.2942, 0.8466, 0.0478], ["H", "1a", 0.3833, 0.8772, 0.5773], ["H", "1a", 0.3965, 0.3395, 0.5699], ["H", "1a", 0.4451, 0.5005, 0.8839], ["H", "1a", 0.4633, 0.0005, 0.8447], ["H", "1a", 0.5304, 0.2828, 0.9254], ["H", "1a", 0.532, 0.1626, 0.579], ["H", "1a", 0.5012, 0.7569, 0.8883], ["H", "1a", 0.4979, 0.4385, 0.2656], ["H", "1a", 0.6678, 0.2476, 0.3925], ["H", "1a", 0.6678, 0.4907, 0.1447], ["H", "1a", 0.671, 0.0459, 0.2201], ["H", "1a", 0.6504, 0.5251, 0.7457], ["H", "1a", 0.7449, 0.4826, 0.6134], ["H", "1a", 0.7782, 0.6185, 0.3434], ["H", "1a", 0.7552, 0.9156, 0.7976], ["H", "1a", 0.8733, 0.6693, 0.7382], ["H", "1a", 0.8752, 0.3176, 0.2314], ["H", "1a", 0.8682, 0.9203, 0.5595], ["H", "1a", 0.9118, 0.4313, 0.8431], ["H", "1a", 0.9242, 0.2524, 0.8852], ["H", "1a", 0.963, 0.8987, 0.3037], ["H", "1a", 0.9388, 0.2044, 0.6394], ["H", "1a", 0.9438, 0.4012, 0.0166], ["B", "1a", 0.6262, 0.5405, 0.2402], ["P", "1a", 0.5322, 0.6973, 0.1706], ["O", "1a", 0.1835, 0.5013, 0.7381], ["O", "1a", 0.6181, 0.6499, 0.5854], ["N", "1a", 0.303, 0.621, 0.0437]], "relaxed_in": "r²SCAN+rVV10", "starting_structure": "a measured one from the Crystallography Open Database"}, "ground_state": {"method": "r²SCAN+rVV10", "program": "dft", "energy_above_hull_meV_per_atom": 217, "band_gap_eV": 3.49, "magnetic_order": "none"}, "notes_on_the_results": {"notes": ["Spin–orbit coupling doesn't change the gap in r²SCAN on this structure, and so is taken not to change HSE06's."]}, "run_times": {"this_property": ["HSE06 single point with band energies (67 atoms, 12 k-points, bands at 7 k-points): 64 s on 32 vCPUs (Intel Xeon).", "r²SCAN single point, 2 runs (67 atoms): 22 s (18 k-points) and 58 s (72 k-points) on 16 vCPUs (Intel Xeon).", "r²SCAN single point with band energies, 3 runs (67 atoms, 18 k-points): from 17 s (bands at 30 k-points) to 70 s (bands at 81 k-points) on 16 vCPUs, summing to 1.9 min.", "r²SCAN+SOC single point with band energies (67 atoms, 18 k-points, with a search for the band edges over many further k-points): 95 s on 16 vCPUs (AMD EPYC).", "Together these used 1.9 vCPU-hours.", "Of these, the runs added for a study of the band edges with spin–orbit coupling (methods run: r²SCAN, r²SCAN+SOC) used 78 vCPU-minutes.", "A calculation may also rest on runs that weren't added for it."]}}